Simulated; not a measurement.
{"formula": "LiSrPd", "space_group": "P4/nmm", "property": "electric field gradients and quadrupole couplings", "method": {"name": "r²SCAN", "program": "our DFT code", "known_error": "In our tests on 74 crystals, 83 quadrupole couplings of various elements lay typically 10% from the measured ones, and within 25% four times in five, though small ones can be far off."}, "notes": ["The gradients are for atoms at rest. Vzz is the tensor's principal value of largest size. A coupling is the size of eQVzz/h, for the isotope's tabulated quadrupole moment Q (Stone, IAEA, INDC(NDS)-0833, 2021).", "The gradient at Pd is what is left of large parts that cancel. In our repeats of gradients over 0.3 × 10²¹ V/m² that passed our other checks, our DFT code's and VASP's sizes differed by over a quarter at 3 of 36 sites of Pd and 12 of 55 of Pt."], "caution": "Some of these results are doubtful; see the notes after them.", "values": {"sites": {"Li": {"Vzz_1e21_V_per_m2": 0.03}, "Sr": {"Vzz_1e21_V_per_m2": 1.06, "asymmetry": 0.0, "isotope": "87Sr", "quadrupole_coupling_size_MHz": 7.82, "highest_NQR_line_MHz": 1.3}, "Pd": {"Vzz_1e21_V_per_m2": -5.63, "asymmetry": 0.0, "isotope": "105Pd", "quadrupole_coupling_size_MHz": 89.8, "highest_NQR_line_MHz": 26.9}}}, "structure": {"origin_choice": 2, "cell": {"a": 4.28, "c": 7.748}, "sites": [["Li", "2a", 0.75, 0.25, 0], ["Sr", "2c", 0.25, 0.25, 0.3326], ["Pd", "2c", 0.25, 0.25, 0.7749]], "relaxed_in": "r²SCAN", "starting_structure": "a calculated one from the Open Quantum Materials Database"}, "ground_state": {"method": "r²SCAN", "program": "our DFT code", "energy_above_hull_meV_per_atom": 0, "magnetic_order": "none"}, "notes_on_the_results": {"notes": ["At Sr and Pd, a coarser mesh of k-points may change the gradient by up to a quarter, or by 0.04 × 10²¹ V/m² where it is small.", "At Li the asymmetry comes out as 0.00, with Vzz along c, and 7Li's coupling and highest NQR line as 0.03 and 0.015 MHz. Only Vzz is given as a value, and it shows only that the gradient is near zero, since in a metal so small a one may be mostly the k-mesh's noise."]}, "run_times": {"this_property": ["Our DFT code, r²SCAN single point with electric field gradients (6 atoms, 2,744 k-points): 10 s on 16 vCPUs (Intel Xeon).", "Our DFT code, r²SCAN single point with electric field gradients (6 atoms, 1,280 k-points): 9 s on 4 vCPUs (AMD EPYC).", "Together these used 3.3 vCPU-minutes."]}}